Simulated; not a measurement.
{"formula": "Ca2ScAg3", "space_group": "P4/mmm", "property": "relaxed structure and formation energy", "method": {"name": "r²SCAN", "program": "dft", "known_error": "On alloys and other crystals with few anions or none in our tests, it missed measured formation enthalpies by 0.05 eV per atom and volumes by 1.5% on average. Its competing phases and elements may have used any of our builds. Put on one zero, their energies agreed within 0.13 meV per atom in nine of ten, but about one magnetic run in fifty ended in another state."}, "notes": ["A learned potential took the relaxation's first steps, and DFT finished it. No distortion of lower symmetry was looked for, except any that an order of spins or orbitals brings, so the crystal may be unstable against one.", "The hull is built from a list of measured and predicted phases of these elements, in the same method. Most of those were relaxed by a learned potential and then loosely by DFT, which in a few left the potential's cell as it was.", "In our tests the cohesive energies of 22 transition metals missed by 0.4 eV per atom on average, and a compound carries its elements' errors in proportion.", "The states at the Fermi level are averaged over about 0.1 eV.", "A label such as Ag1 counts that element's sites, in the structure's order.", "The formation energy is relative to fcc Ca, hcp Sc (ferromagnetic in r²SCAN, unlike the real metal; the moments lower that metal by about 40 meV per Sc atom) and fcc Ag.", "Our list of phases has no other structure of this formula, so none was compared."], "structure": {"cell": {"a": 3.566, "c": 10.929}, "sites": [["Ca", "2g", 0, 0, 0.3232], ["Sc", "1a", 0, 0, 0], ["Ag", "1d", 0.5, 0.5, 0.5], ["Ag", "2h", 0.5, 0.5, 0.138]], "relaxed_in": "r²SCAN", "before_relaxation": {"source": "a calculated one from the Alexandria database", "space_group": "P4/mmm", "cell": {"a": 3.585, "c": 11.019}, "sites": [["Ca", "2g", 0, 0, 0.324], ["Sc", "1a", 0, 0, 0], ["Ag", "1d", 0.5, 0.5, 0.5], ["Ag", "2h", 0.5, 0.5, 0.1395]]}}, "values": {"formation_energy_eV_per_atom": -0.264, "energy_above_hull_meV_per_atom": 30, "cohesive_energy_eV_per_atom": 3.06, "band_gap_eV": 0.0, "states_at_fermi_level_per_eV_per_atom": 0.71, "unenhanced_sommerfeld_coefficient_mJ_per_K2_per_mol_of_atoms": 1.66, "density_g_per_cm3": 5.36, "volume_Å3_per_atom": 23.16, "magnetic_order": "none", "dimensions_of_bonding": 3, "is_polar": false, "nearest_neighbours_Å": {"Sc–Ag": 2.94, "Ca–Ag": 3.18}, "neighbours": {"Ca": "8 Ag (4 at 3.18 and 4 at 3.23 Å), 1 Sc at 3.53 Å and 4 Ca at 3.57 Å", "Sc": "8 Ag at 2.94 Å, 2 Ca at 3.53 Å and 4 Sc at 3.57 Å", "Ag1": "8 Ca at 3.18 Å and 4 Ag at 3.57 Å", "Ag2": "4 Sc at 2.94 Å, 5 Ag (1 at 3.02 and 4 at 3.57 Å) and 4 Ca at 3.23 Å"}, "lowest_mixture_of_other_formulas": [{"formula": "CaAg", "space_group": "Pnma", "share_of_atoms": 0.667, "formation_energy_eV_per_atom": -0.308, "structure_is_by_analogy": true}, {"formula": "ScAg", "space_group": "Pm-3m", "share_of_atoms": 0.333, "formation_energy_eV_per_atom": -0.266, "structure_is_from": "the Materials Project"}], "energy_above_that_mixture_meV_per_atom": 30}, "notes_on_the_results": {"notes": ["The CaAg in the mixture lies 2 meV per atom below a measured form, which is in space group Cmcm (COD 1509163).", "No lower state came from starting with parallel or opposed spins."]}, "run_times": {"relaxation_and_ground_state": ["The learned potential PET-MAD, first guess at the structure, which DFT may not use (6 atoms): 13 s on 4 vCPUs (AMD EPYC).", "r²SCAN single point, 10 runs: from 8 s (6 atoms, 256 k-points, light settings) to 30 s (12 atoms, 128 k-points, spin-polarised, light settings) on 4 vCPUs (AMD EPYC), summing to 2.9 min.", "r²SCAN relaxation (6 atoms, 288 k-points, 4 steps): 14 s on 4 vCPUs (AMD EPYC).", "r²SCAN single point with band energies (6 atoms, 324 k-points, bands at 170 k-points): 18 s on 4 vCPUs (AMD EPYC).", "Together these used 15 vCPU-minutes."]}}